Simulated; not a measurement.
{"formula": "AgGeF6", "space_group": "C2/m", "property": "effective masses", "method": {"name": "r²SCAN+rVV10 without spin–orbit coupling or phonons, as the bare bands' conductivity masses, averaged over each edge's carriers at 300 K", "program": "The DFT code and BoltzTraP2 26.3.1"}, "notes": ["A carrier's mass is the harmonic mean over directions.", "The distance to the next band is the least at one k-point, among the states within 0.1 eV of the edge.", "The masses are averaged over magnetic domains.", "The moments are held in their order, which a real crystal may have lost at 300 K. Another order, even of nearly the same energy, can halve or double a heavy mass.", "Values are capped at 50 mₑ. A heavier mass is only rough, and the interpolation's noise can make it far too light.", "The remaining notes are on the crystal's structure and ground state.", "Without a U, the gap in r²SCAN+rVV10 of a compound with moments on an open d shell can be several times too narrow.", "r²SCAN+rVV10 can choose the wrong magnetic order, or give one to a crystal that really has none."], "caution": "Some of these results are doubtful; see the notes after them.", "values": {"electron_mass_mₑ": 9.9, "electron_masses_by_direction_mₑ": {"at 5° from the normal to the ab plane": 5.9, "along b": 15, "at 5° from a": 15}, "electron_density_of_states_mass_mₑ": 7.6, "effective_density_of_conduction_states_at_300_K_per_cm3": 5.2e+20, "distance_to_the_next_conduction_band_of_its_spin_eV": 4.21, "hole_mass_mₑ": 2.8, "hole_masses_by_direction_mₑ": {"along b": 1.3, "at 2° from c": 3.3, "at 2° from the normal to the bc plane": "over 50"}, "hole_density_of_states_mass_mₑ": 5.4, "effective_density_of_valence_states_at_300_K_per_cm3": 3.2e+20, "distance_to_the_next_valence_band_of_its_spin_eV": 0.45}, "structure": {"cell": {"a": 8.418, "b": 6.001, "c": 5.058, "beta": 122.46}, "sites": [["Ag", "2a", 0, 0, 0], ["Ge", "2d", 0, 0.5, 0.5], ["F", "4i", 0.259, 0, 0.4243], ["F", "8j", 0.0692, 0.2914, 0.7913]], "relaxed_in": "r²SCAN+rVV10", "starting_structure": "a calculated one from the Alexandria database"}, "ground_state": {"method": "r²SCAN+rVV10", "program": "dft", "energy_above_hull_meV_per_atom": 31, "magnetic_order": "antiferromagnetic", "kind_of_order_is_decided_in_this_method": false}, "notes_on_the_results": {"notes": ["Holes: 1.30 mₑ along b, 3.33 at 2° from c and 95 at 2° from the normal to the bc plane, with a harmonic mean of 2.78. Their density-of-states mass, with all bands and valleys, is 5.42 mₑ. At the edge's own wavevector, the next band of its spin lies 0.67 eV lower. Among the states within 0.1 eV of the edge, that vertical distance falls to about 0.45 eV.", "The gap of these bands, 0.69 eV, is well under HSE06's, 2.53, so their edges may be other states than the real ones, or have other shapes.", "The magnetic cell is twice as large as the crystal's primitive cell. That folds the bands, so the next band can be the same one, brought from another wavevector.", "The remaining notes are on the crystal's structure and ground state.", "The crystal's relaxation moved far from the starting structure.", "The crystal's strongest bonds, judged by their lengths, formed chains before its relaxation, and now form a three-dimensional network.", "Started from a learned potential's guess instead, DFT relaxes the crystal into another form, with space group P-1 and 12.44 Å³ per atom, which is 31 meV per atom lower.", "The crystal lies 31 meV per atom above another structure of this formula, one built by analogy with a form of AgSnF₆, in space group P-1."], "on_the_method": {"known_error": "We have no test on magnets or on bands as narrow as its electrons', whose masses depend strongly on the functional, and whose real carriers often hop as small polarons."}}, "run_times": {"this_property": ["r²SCAN+rVV10 single point with band energies, 5 runs (16 atoms, 180 k-points, spin-polarised): from 23 s (bands at 132 k-points) to 58 s (bands at 305 k-points) on 16 vCPUs (AMD EPYC), summing to 3.4 min.", "BoltzTraP2, band interpolation and Boltzmann transport (16 atoms, 4 bands, 661 irreducible k-points): 11 s on 4 vCPUs (AMD EPYC).", "Together these used 54 vCPU-minutes."]}}